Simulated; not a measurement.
{"formula": "Ag2ZnNiF6", "space_group": "P-1", "property": "band gap", "method": {"name": "HSE06, without phonons or spin–orbit coupling", "program": "dft", "known_error": "In our tests on 44 magnetic insulators of 3d metals, HSE06 missed the measured gap, mostly an edge of absorption, by 0.7 eV on average, and was usually too wide."}, "notes": ["Whether the gap is direct is judged in the zone of the magnetic cell, which is twice as large as the crystal's primitive cell and folds its bands.", "Excitations within a partly filled d shell can absorb light far below this gap.", "The remaining notes are on the crystal's structure and ground state.", "The crystal's structure is within 0.1 Å of space group C2/m.", "r²SCAN+U can choose the wrong magnetic order, or give one to a crystal that really has none."], "values": {"band_gap_eV": 3.82, "gap_type": "direct", "least_direct_gap_eV": 3.82, "sizes_of_the_largest_moments_within_atomic_spheres_μB": {"Ni": 1.76}}, "structure": {"cell": {"a": 5.557, "b": 5.554, "c": 5.568, "alpha": 119.73, "beta": 119.22, "gamma": 90.76}, "sites": [["Ag", "2i", 0.2562, 0.7493, 0.5053], ["Zn", "1a", 0, 0, 0], ["Ni", "1e", 0.5, 0.5, 0], ["F", "2i", 0.163, 0.2585, 0.9193], ["F", "2i", 0.295, 0.2947, 0.5023], ["F", "2i", 0.3016, 0.7993, 0.0005]], "relaxed_in": "r²SCAN+U (U = 2.4 eV on Ni)", "starting_structure": "a calculated one from the Alexandria database"}, "ground_state": {"method": "r²SCAN+U", "program": "dft", "energy_above_hull_meV_per_atom": 2, "band_gap_eV": 2.33, "magnetic_order": "antiferromagnetic"}, "run_times": {"this_property": ["HSE06 single point with band energies (20 atoms, 32 k-points, bands at 2 k-points, spin-polarised): 81 s on 16 vCPUs (AMD EPYC)."]}}